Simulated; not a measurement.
{"formula": "La2Ag2Al", "space_group": "C2/m", "property": "Bader charges", "method": {"name": "r²SCAN, with Bader's analysis of the density", "program": "our DFT code", "known_error": "In our tests on over 100 crystals, our DFT code's and VASP's mean charges of an element differed by 0.01 e in the median, and by about 0.3 e at most, in perchlorates, where our DFT code's match a calculation with all the electrons."}, "notes": ["Sites are numbered by element in the order of the structure's list, and are given only where an element's atoms differ by 0.05 e or more.", "A Bader charge is not an oxidation state: in a salt it's usually smaller, and in an alloy it also counts how the atoms share the space.", "Our own script averages the atoms' charges, and gives any maximum of the density on a bond between two like atoms of a non-metal or metalloid to those atoms.", "Electrons between the atoms, as in an electride, count as an atom's unless the density has a maximum there."], "caution": "The crystal's structure or ground state is in some doubt; see the notes after the results.", "structure": {"cell": {"a": 11.242, "b": 4.62, "c": 11.384, "beta": 117.59}, "sites": [["La", "4i", 0.0156, 0, 0.3411], ["La", "4i", 0.1981, 0, 0.1122], ["Ag", "4i", 0.3523, 0, 0.4377], ["Ag", "4i", 0.4934, 0, 0.121], ["Al", "4i", 0.2731, 0, 0.6479]], "relaxed_in": "r²SCAN", "starting_structure": "a calculated one from the Alexandria database"}, "values": {"mean_charges_e": {"La": 1.29, "Ag": -1.39, "Al": 0.19}, "charges_of_unlike_sites_e": {"La1": 1.33, "La2": 1.25}, "mean_basin_volumes_Å3": {"La": 26.4, "Ag": 29.6, "Al": 19.0}}, "ground_state": {"method": "r²SCAN", "program": "our DFT code", "energy_above_hull_meV_per_atom": 53, "magnetic_order": "ferromagnetic", "kind_of_order_is_decided_in_this_method": false}, "notes_on_the_results": {"notes": ["The remaining notes are on the crystal's structure and ground state.", "The magnetic order is undecided, since the lowest states are too close to rank with confidence. DFT often gives a metal weak moments that the real one lacks, so this one's may not be real."]}, "run_times": {"this_property": ["Our DFT code, r²SCAN single point with Bader charges, 2 runs (10 atoms, 450 k-points, spin-polarised): 2.1 to 2.2 min each on 16 vCPUs (Intel Xeon)."]}}